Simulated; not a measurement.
{"formula": "Cs2ReBr6", "space_group": "Fm-3m", "property": "electric field gradients and quadrupole couplings", "method": {"name": "r²SCAN+rVV10", "program": "dft", "known_error": "In our tests on 74 crystals, none a known magnet or with a U, 83 quadrupole couplings lay typically 10% from the measured ones, but small ones can be far off, and in four salts with nearly degenerate d orbitals Fe's Mössbauer splittings were mostly 1.6 to 3 times too large."}, "notes": ["The gradients are for atoms at rest. Vzz is the tensor's principal value of largest size. A coupling is the size of eQVzz/h, for the isotope's tabulated quadrupole moment Q (Stone, IAEA, INDC(NDS)-0833, 2021).", "Spin–orbit coupling is left out, which can move the gradients at and beside Re. In our tests it moved some heavy elements' by next to nothing, and Bi's in Bi₂Se₃ by over half.", "The gradients are those of the magnetic state, whose order, uneven filling of the orbitals or slight distortion can give a site a gradient or an asymmetry that the structure's symmetry forbids. Where it makes a site's atoms differ, the largest is given. An NQR line leaves out the hyperfine field of that order, which would split it.", "The remaining notes are on the crystal's structure and ground state.", "Without a U, the gap in r²SCAN+rVV10 of a compound with moments on an open d shell can be several times too narrow.", "The magnetic orders were compared without spin–orbit coupling, which is strong on Re, and can change which is lowest.", "r²SCAN+rVV10 can choose the wrong magnetic order, or give one to a crystal that really has none."], "values": {"sites": {"Cs": {"Vzz_1e21_V_per_m2": 0.039, "asymmetry": 0.0, "isotope": "133Cs", "quadrupole_coupling_size_MHz": 0.0033, "highest_NQR_line_MHz": 0.0007}, "Re": {"Vzz_1e21_V_per_m2": null}, "Br": {"Vzz_1e21_V_per_m2": 32.1, "asymmetry": 0.01, "Vzz_axis": "along ⟨100⟩ (towards a neighbouring Re)", "isotope": "79Br", "quadrupole_coupling_size_MHz": 239, "highest_NQR_line_MHz": 120}}}, "structure": {"cell": {"a": 10.636}, "sites": [["Cs", "8c", 0.25, 0.25, 0.25], ["Re", "4a", 0, 0, 0], ["Br", "24e", 0.2373, 0, 0]], "relaxed_in": "r²SCAN+rVV10", "starting_structure": "a calculated one, made by putting other elements into a structure from the Materials Project or the Crystallography Open Database and relaxing it with the learned potential PET-OMat"}, "ground_state": {"method": "r²SCAN+rVV10", "program": "dft", "energy_above_hull_meV_per_atom": 0, "magnetic_order": "antiferromagnetic"}, "notes_on_the_results": {"notes": ["In 10²¹ V/m², Vzz comes out as −0.01 (asymmetry 0.00) at Re. That isn't given as a value, since this run lacks the harder PAW data that we use for that element.", "Among the atoms of Br, Vzz lies along 3 different directions.", "By Löwdin's projections, Br's p orbital along the axis of Vzz holds 1.60 electrons, and the two across it 1.85 each on average. These counts move charge from anions to cations, so they compare only between sites with like neighbours, and to about 0.03 electron. In our tests such counts followed large changes of a gradient, but not always those of about 10%."]}, "run_times": {"this_property": ["r²SCAN+rVV10 single point with electric field gradients (18 atoms, 64 k-points, spin-polarised): 15 s on 16 vCPUs (Intel Xeon).", "r²SCAN+rVV10 single point (18 atoms, 64 k-points, spin-polarised): 21 s on 16 vCPUs (Intel Xeon).", "Together these used 9.6 vCPU-minutes."]}}